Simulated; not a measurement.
{"formula": "K2PbSnCl6", "space_group": "R3", "property": "orbital make-up of the electronic states", "method": {"name": "r²SCAN+rVV10, with Löwdin's projections of the states", "program": "our DFT code", "known_error": "In our tests on 61 crystals, our DFT code and VASP agreed within 0.05 eV on a centre and 1 point on a share nine times in ten, but another choice of orbitals often changes a share by 10 to 60% of itself, and typically moves a centre by 0.1 eV, or by 0.3 for an early metal's d and 0.7 for a metal's p."}, "notes": ["Our DFT code projects the states on free atoms' orbitals, made orthogonal by Löwdin's method, and our own script averages over energy, so counts and shares are approximate.", "A shell's centre is the mean energy of the middle 80% of its filled states, over all its element's atoms, and its marks are the means around their 10% and 90% points. Its count includes its share of the bonds, so a formally empty shell has one too.", "Energies are from the valence-band top, and states are counted down to −17 eV. A shell may have gaps between its marks, so its centre is a mean and needn't be a level. Weight in a distant band can pull a mark far out, and the centre too.", "The shares of the highest filled and the lowest empty state are means over any states that are degenerate with them. Those within 0.3 eV can differ, since a flatter band nearby can outweigh that state.", "The rest of the states lies in shells that aren't named, such as most elements' outer s, or in no orbital, as between the atoms. Most metals' empty p shells aren't projected on, so their neighbours' counts and shares take in part of that weight.", "These states are calculated without spin–orbit coupling, which would split Pb 6p and Sn 5p.", "The remaining notes are on the crystal's structure and ground state.", "Without spin–orbit coupling, the gap in r²SCAN+rVV10 of a halide of Tl or Pb is typically about 10% too narrow.", "With spin–orbit coupling a gap in r²SCAN+rVV10 is usually too narrow, so it needn't be nearer the real one than the gap without."], "values": {"filled_shells": {"K 3p": {"electrons_per_atom": 6.0, "centre_eV": -12.6, "lower_mark_eV": -12.7, "upper_mark_eV": -12.5}, "Pb 6s": {"electrons_per_atom": 1.9, "centre_eV": -6.63, "lower_mark_eV": -8.5, "upper_mark_eV": -1.2}, "Pb 6p": {"electrons_per_atom": 1.3, "centre_eV": null, "lower_mark_eV": null, "upper_mark_eV": -2.0}, "Sn 5s": {"electrons_per_atom": 1.9, "centre_eV": -4.51, "lower_mark_eV": -7.8, "upper_mark_eV": -0.4}, "Sn 5p": {"electrons_per_atom": 1.4, "centre_eV": null, "lower_mark_eV": null, "upper_mark_eV": -2.0}, "Cl 3p": {"electrons_per_atom": 5.6, "centre_eV": -2.47, "lower_mark_eV": -3.9, "upper_mark_eV": -1.5}}, "shares_within_0.3_eV_of_the_valence_band_top_percent": {"Cl 3p": 57, "Sn 5s": 26, "Pb 6s": 6, "Sn 5p": 5, "Pb 6p": 4, "the rest": 2}, "shares_within_0.3_eV_of_the_conduction_band_bottom_percent": {"Pb 6p": 40, "Sn 5p": 38, "Cl 3p": 9, "the rest": 14}, "shares_of_the_highest_filled_state_percent": {"Cl 3p": 55, "Sn 5s": 24, "Pb 6s": 8, "Sn 5p": 7, "Pb 6p": 4, "the rest": 2}, "shares_of_the_lowest_empty_state_percent": {"Pb 6p": 42, "Sn 5p": 40, "Cl 3p": 6, "the rest": 12}}, "structure": {"cell": {"a": 7.818, "c": 17.817}, "sites": [["K", "3a", 0, 0, 0], ["K", "3a", 0, 0, 0.5006], ["Pb", "3a", 0, 0, 0.2287], ["Sn", "3a", 0, 0, 0.7281], ["Cl", "9b", 0.0708, 0.3768, 0.7987], ["Cl", "9b", 0.08, 0.7002, 0.3024]], "relaxed_in": "r²SCAN+rVV10", "starting_structure": "a calculated one from the Alexandria database"}, "ground_state": {"method": "r²SCAN+rVV10", "program": "our DFT code", "energy_above_hull_meV_per_atom": 45, "magnetic_order": "none"}, "notes_on_the_results": {"notes": ["Part of Pb 6p lies far down, among the s bands, which pull its lower mark down to −14.8 eV, and can pull its centre too, which comes out at −4.96 eV, so neither is given as a value.", "Part of Sn 5p lies far down, among the s bands, which pull its lower mark down to −14.8 eV, and can pull its centre too, which comes out at −4.99 eV, so neither is given as a value.", "The highest energy at which K 3p holds most of the states is −12.51 eV, and the next band begins 4.60 eV above that."]}, "run_times": {"this_property": ["Our DFT code, r²SCAN+rVV10 single point with density of states (10 atoms, 4×4×4 k-mesh, 9×9×9 k-mesh for the density of states): 20 s on 16 vCPUs (AMD EPYC)."]}}